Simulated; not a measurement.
{"property": "XPS core-level shifts at a defect", "host": "β-Ga₂O₃", "formula": "Ga2O3", "space_group": "C2/m", "defect": "Nb on a site of Ga", "symbol": "Nb_Ga(+2)", "charge": 2, "series": ["Core-level shifts of the host's atoms around a guest on a site of Ga in β-Ga₂O₃"], "method": "Every value is calculated by DFT, and not measured, in the plane-wave PAW program VASP 6.6.1. The cell has 170 sites, on a lattice from r²SCAN in our DFT code, with one mean-value k-point, a cutoff of 410 eV, a finer grid for the density than usual and the PAW files Ga_d_GW, Nb_sv and O. The start is the lowest state of this charge in an earlier search of many sites, shapes and spins, in r²SCAN and HSE06. Its relaxation is in the meta-GGA r²SCAN, as a closed shell. That state's bonds, charges and core levels are used to choose at most three atoms, within 5.5 Å of the defect. On that structure, r²SCAN, the screened hybrid HSE06 and the GGA PBEsol give each one's binding energy as the difference of two total energies (ΔSCF), without and with a whole core hole. Its electron leaves the cell, the valence electrons relax, and the atoms and the other core electrons are held. The hole has no spin, and there is no spin–orbit coupling. Such an energy holds a constant of the PAW file, so only its shift is given, from a reference in the same supercell. Our own code aligns each cell with the perfect one by its far atoms' core levels, and takes out the potential of a charged defect's images, as Kumagai and Oba's point charges (Phys. Rev. B 89, 195205) in the crystal's calculated static permittivity. Bader charges are from critic2, with the smooth valence density summed in the whole density's basins, so they can differ from all-electron ones. The warm-ups start from neutral atoms' density, which in a charged cell draws a harmless warning from VASP's mixer (BRMIX).", "definitions": "A positive shift is to a higher binding energy. It's that between two peaks of one sample, with one Fermi level, in the limit of few defects. A defect that moves the Fermi level also moves all the peaks together, which isn't counted. A charged defect's own potential is counted, with no screening by free carriers or by a nearby defect of the other sign. The initial-state part is from the Kohn–Sham core level in the ground state, and the screening part is the rest, which is negative where the electrons screen the hole better than at the reference. The final state is the one that an SCF with a closed shell reached, and there are no satellites, widths or intensities. Few atoms lie beside a dilute defect, so a shift doesn't show that its peak could be seen. A small v is a vacancy.", "lab_check": "This method missed its lab check, whose mark was a mean miss of 25%. On 36 shifts of a host's atom with one or two known bonds changed, r²SCAN's mean miss was 0.63 eV, or 56% of the measured shifts' mean size (59% in HSE06 and 52% in PBEsol). Of the 34 that were measured at 0.3 eV or more, it gave 33 the right sign and 1 almost no shift, but it gave the smaller shift of Si–H in silicon the wrong sign. All are lines of O, C, Si, Ge or As, so no metal's line was checked, and none was measured at a lone defect in a bulk crystal. They are of the same bond at a surface, at an interface or in a film, where its strain, screening and charge differ. Our shift was too large in 13 of the 14 where our defect was charged (mostly O–H), and too small in 15 of the 22 where it was neutral. On 6 shifts between two forms of a guest, mostly in heavily doped or implanted samples, r²SCAN's mean miss was 2.55 eV (89%), with every sign right. Most of that miss is from two shifts in SiO₂ between forms of opposite charge, which it made about 2.5 times too large.", "known_error": "In our tests in r²SCAN, a cell about twice as large moved 35 shifts at 16 charged defects by a mean 0.02 eV (1.5% of their mean size) and at most 0.08, and 12 shifts at 6 neutral ones by a mean 0.04 eV (6%) and at most 0.15, at a deep defect in silicon. A cutoff of 600 eV with harder PAW files for the light elements moved 20 shifts by a mean 0.01 eV (0.7%). Like atoms' core levels in the perfect cells differ by up to 0.04 eV, and mostly by under 0.01, so a shift of under 0.1 eV means little. Searching 47 defects again, with three times the random moves, found a state that was over 0.1 eV lower at 5 of their 154 stable charges (3%), all in oxides.", "notes": ["Nb's own line isn't given, as this defect is the reference for Nb's other forms in this crystal."], "lines": [{"line": "O 1s", "atom": "O2", "which": "the O whose bonds the defect changes most, or one of several such, which is on or near a site of its own, 1.9 Å from the nearest part of the defect", "neighbours_in_r²SCAN": "1 Nb at 1.90 Å and 2 Ga at 1.91 to 2.09 Å", "Bader_charge_in_r²SCAN_e": -1.22, "against": "the line of O on the same kind of site in the perfect crystal", "shift_eV": {"r²SCAN": 1.51, "HSE06": 1.57, "PBEsol": 1.41}, "shift_from_the_mean_line_of_all_its_sites_eV": {"r²SCAN": 1.28, "HSE06": 1.34, "PBEsol": 1.19}, "agreement_between_methods": "The three methods agree on the sign. They span 0.16 eV, or 11% of their mean size.", "parts_in_r²SCAN_eV": {"initial_state": 1.84, "screening": -0.33}, "alignment_and_images_included_in_r²SCAN_eV": 0.66, "reference_sites_in_r²SCAN": [{"share": 0.33, "neighbours": "4 Ga at 1.87 to 2.08 Å", "Bader_charge_e": -1.31, "shift_from_the_mean_eV": 0.1}, {"share": 0.33, "neighbours": "3 Ga at 1.84 to 1.94 Å", "Bader_charge_e": -1.3, "shift_from_the_mean_eV": 0.12}, {"is_this_atom's": true, "share": 0.33, "neighbours": "3 Ga at 1.84 to 1.94 Å", "Bader_charge_e": -1.3, "shift_from_the_mean_eV": -0.22}]}, {"line": "Ga 2p", "atom": "Ga8", "which": "of the Ga at and around the defect, the one with the largest initial-state shift, which is on or near a site of its own, 3.1 Å from the nearest part of the defect", "neighbours_in_r²SCAN": "6 O at 1.91 to 2.16 Å", "Bader_charge_in_r²SCAN_e": 2.0, "against": "the line of Ga on the same kind of site in the perfect crystal", "shift_eV": {"r²SCAN": 0.95, "HSE06": 0.97, "PBEsol": 0.91}, "shift_from_the_mean_line_of_all_its_sites_eV": {"r²SCAN": 0.91, "HSE06": 0.93, "PBEsol": 0.85}, "agreement_between_methods": "The three methods agree on the sign. They span 0.06 eV, or 6% of their mean size.", "parts_in_r²SCAN_eV": {"initial_state": 0.99, "screening": -0.04}, "alignment_and_images_included_in_r²SCAN_eV": 0.64, "reference_sites_in_r²SCAN": [{"share": 0.5, "neighbours": "4 O at 1.84 to 1.87 Å", "Bader_charge_e": 1.91, "shift_from_the_mean_eV": 0.04}, {"is_this_atom's": true, "share": 0.5, "neighbours": "6 O at 1.94 to 2.08 Å", "Bader_charge_e": 2.0, "shift_from_the_mean_eV": -0.04}]}], "structure_in_r²SCAN": {"shape": "One Nb lies on a 6-fold site of Ga, with 6 O at 1.90 to 2.11 Å. The site of Ga that holds Nb is of kind 2 of 2, which has 6 O at 1.94 to 2.07 Å in the perfect crystal.", "largest_force_eV_per_Å": 0.03, "triplet_above_the_closed_shell_at_this_structure_and_k_point_eV": 3.4, "nearest_and_most_shifted_atoms": {"columns": "atom, x, y and z (Å from the defect's middle), Bader charge (e), and initial-state shift (eV; Ga 2p and O 1s) from its own site in the perfect crystal, or for one of the defect's own atoms from its reference", "rows": ["Nb1 0.000 0.000 0.000 +2.87 –", "O2 0.301 -1.509 -1.121 -1.22 +1.84", "O3 0.299 1.511 -1.119 -1.22 +1.83", "O4 -1.944 0.001 -0.244 -1.25 +1.60", "O5 1.892 0.005 0.705 -1.29 +1.07", "O6 -0.189 -1.474 1.489 -1.30 +1.03", "O7 -0.193 1.481 1.489 -1.31 +1.03", "Ga8 -0.025 -3.145 0.132 +2.00 +0.99", "Ga9 -0.033 3.147 0.137 +2.00 +0.99", "Ga10 1.740 1.556 2.220 +2.00 +0.81", "Ga11 1.744 -1.561 2.225 +2.00 +0.81", "O12 -1.129 0.000 -3.095 -1.29 +0.85", "Ga13 -0.151 1.543 -2.971 +1.92 +0.98", "Ga14 -0.150 -1.542 -2.972 +1.92 +0.97", "Ga15 3.320 0.003 -0.568 +1.91 +0.70", "Ga16 -2.984 -1.561 -0.537 +1.92 +0.88"]}, "primitive_cell_Å": ["0.0000 3.0398 0.0000", "-1.3888 0.0000 5.6410", "6.1283 -1.5199 0.0022"], "supercell_matrix": [[-2, -2, -1], [-4, 1, 0], [1, -1, -2]], "nearest_image_Å": 12.6}, "run_times": ["r²SCAN relaxation in VASP, with core levels and a triplet's single point (170 atoms): 1,288 s on 16 vCPUs (AMD EPYC).", "r²SCAN relaxation of the perfect cell in VASP, with core levels (170 atoms): 1,010 s on 16 vCPUs (AMD EPYC).", "r²SCAN single point in VASP, and its Bader charges in critic2, 2 runs (170 atoms): 614 to 634 s each on 16 vCPUs (AMD EPYC).", "r²SCAN single points without a core hole and with each, in VASP, from a semilocal warm-up, 3 runs (170 atoms): 1,330 to 2,180 s each on 16 vCPUs (AMD EPYC).", "HSE06 single point without a core hole, in VASP, from a semilocal warm-up, 2 runs (170 atoms): 2,408 to 2,909 s each on 16 vCPUs (AMD EPYC).", "HSE06 single point with a core hole, in VASP, from a semilocal warm-up, 7 runs (170 atoms): 2,048 to 3,763 s each on 16 vCPUs (AMD EPYC, Intel Xeon).", "PBEsol single points without a core hole and with each, in VASP, from a semilocal warm-up, 3 runs (170 atoms): 679 to 775 s each on 16 vCPUs (AMD EPYC).", "PBEsol single point without a core hole, in VASP, from a semilocal warm-up (170 atoms): 371 s on 16 vCPUs (AMD EPYC)."]}